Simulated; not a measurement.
{"formula": "ZnAlPS", "space_group": "R3m", "property": "surface energy and band edges", "of": {"face": "(1 0 -1 1)", "terminations": ["S, with Al at 0.40 Å beneath it as cut", "Zn, with P at 0.41 Å beneath it as cut"]}, "method": {"name": "r²SCAN on a slab, with HSE06 for the band edges that are marked so", "program": "dft", "known_error": "We haven't tested such a face's values against measurement."}, "notes": ["The cut breaks 8.2 Zn–S (2.38 Å) and 4.1 Al–P (2.35 Å) bonds per nm², for the two new faces together.", "The slab's two sides differ, so its energy and stress are their means, and any pair of numbers is in the order of the terminations.", "The slab is bare and stoichiometric. A learned potential (PET-OMat) chose its cut and starting positions, from which r²SCAN relaxed it, with its middle held. A reconstruction may have been missed.", "The remaining notes are on the crystal's structure and ground state.", "The gap in r²SCAN is typically 20 to 30% too narrow, by our tests."], "caution": "Some of these results are doubtful; see the notes after them.", "structure": {"cell": {"a": 3.847, "c": 18.768}, "sites": [["Zn", "3a", 0, 0, 0], ["Al", "3a", 0, 0, 0.4977], ["P", "3a", 0, 0, 0.1243], ["S", "3a", 0, 0, 0.6207]], "relaxed_in": "r²SCAN", "starting_structure": "a calculated one, made by putting other elements into a structure from the Materials Project or the Crystallography Open Database and relaxing it with the learned potential PET-OMat", "slab": {"atoms": 28, "thickness_A": 23.0, "surface_cell": {"a": 3.85, "b": 6.64, "gamma": 106.8}}}, "values": {"mean_surface_energy_J_per_m2": 1.1, "ionisation_energy_eV": null, "electron_affinity_eV": null, "mean_tensile_surface_stress_averaged_over_directions_N_per_m": 0.0, "outer_atoms_move_out_from_slab_middle_A": [{"S": 0.1}, {"Zn": -0.87}]}, "ground_state": {"method": "r²SCAN", "program": "dft", "energy_above_hull_meV_per_atom": 0, "magnetic_order": "none"}, "notes_on_the_results": {"notes": ["Once relaxed, the slab seems to have an electric field inside, which tilts its levels from one face to the other. So its levels are unreliable, and aren't given as values.", "The slab has a gap of at most 0.2 eV, because its faces have states of their own or charge passes between them. Moments or a larger reconstruction could widen the gap and lower the energy."]}, "run_times": {"this_property": ["The learned potential PET-OMat, first guess at the structure, which DFT may not use (4 atoms): 9 s on 4 vCPUs (Intel Xeon).", "The learned potential PET-OMat, screening and relaxations of candidate slabs, 4 runs (at most 128 atoms): from 21 s (1 face) to 2.2 min (12 faces) on 16 vCPUs (AMD EPYC), summing to 3.9 min.", "r²SCAN relaxation in a fixed cell, 5 runs (cell with vacuum): from 14 s (20 atoms, 15 k-points, 6 steps) to 53 s (28 atoms, 60 k-points, 3 steps) on 16 vCPUs (AMD EPYC), summing to 2.4 min.", "r²SCAN single point, 9 runs: from 6 s (4 atoms, 208 k-points) to 59 s (4 atoms, 2,835 k-points) on 4 vCPUs (AMD EPYC), summing to 3.6 min.", "r²SCAN single point, 11 runs (cell with vacuum): from 10 s (20 atoms, 24 k-points) to 2.0 min (36 atoms, 105 k-points) on 16 vCPUs (AMD EPYC), summing to 9.3 min.", "r²SCAN single point with band energies, 2 runs (cell with vacuum): 59 s (40 atoms, 16 k-points, bands at 20 k-points) and 1.9 min (28 atoms, 135 k-points, bands at 35 k-points) on 16 vCPUs (AMD EPYC).", "r²SCAN single point with band energies (4 atoms, 108 k-points, bands at 1 k-point): 6 s on 4 vCPUs (AMD EPYC).", "HSE06 single point (4 atoms, 108 k-points): 6 s on 16 vCPUs (AMD EPYC).", "HSE06 single point, 2 runs (cell with vacuum): 2.2 min (28 atoms, 4 k-points) and 12 min (20 atoms, 24 k-points) on 16 vCPUs (AMD EPYC).", "Together these used 9.0 vCPU-hours.", "These runs were for 5 cuts of its faces together."]}}